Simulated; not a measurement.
{"formula": "Na2HPO4", "space_group": "P2_1/c", "property": "lattice thermal conductivity", "of": {"temperature_K": 600}, "method": {"name": "the phonons' Boltzmann equation with three-phonon, four-phonon and isotope scattering, and wave-like tunnelling between branches, on forces from r²SCAN", "program": "The DFT code, phono3py 4.13 and FourPhonon 1.3, with our own scripts for the force constants", "known_error": "In our tests near 300 K, some in PBEsol, crystals that were too anharmonic for this method or had imaginary modes came out at 0.3 to 4 times the measured value."}, "notes": ["The crystal is taken as perfectly ordered, and any mixing of its elements on one kind of site, as in a solid solution, would usually lower the conductivity, and greatly if their masses differ widely.", "An element's sites are numbered in the order in which the structure lists them.", "Wavevectors q are in the reciprocal axes of the conventional cell.", "The remaining notes are on the crystal's structure and ground state.", "The gap in r²SCAN is typically 20 to 30% too narrow, by our tests."], "caution": "Some of these results are doubtful; see the notes after them.", "structure": {"cell": {"a": 5.41, "b": 6.823, "c": 10.893, "beta": 116.13}, "sites": [["Na", "2a", 0, 0, 0], ["Na", "2c", 0, 0, 0.5], ["Na", "4e", 0.392, 0.2329, 0.3909], ["H", "4e", 0.044, 0.5053, 0.2643], ["P", "4e", 0.3377, 0.7485, 0.8091], ["O", "4e", 0.2114, 0.5772, 0.8547], ["O", "4e", 0.2174, 0.5537, 0.346], ["O", "4e", 0.2369, 0.7496, 0.655], ["O", "4e", 0.3534, 0.2432, 0.1055]], "relaxed_in": "r²SCAN", "starting_structure": "a calculated one from the Materials Project"}, "values": {"conductivity_W_per_m_K": null}, "ground_state": {"method": "r²SCAN", "program": "dft", "energy_above_hull_meV_per_atom": 0, "magnetic_order": "none"}, "notes_on_the_results": {"notes": ["The conductivity isn't settled, since the calculation gives its phonons a mean width of 13.3% of their frequencies, which is too wide for the method, whose limit is 8%. That width may be the method's error, since the crystal has stiff bonds, with phonons up to 2752 cm⁻¹, and where such bonds swing, as in a molecular ion, this method can overstate four-phonon scattering. Without four-phonon scattering, whose calculated rates are unsure once they are so high, the mean width would be 6.3%. The fitted force constants give no imaginary phonon.", "The solution itself came to 1.26 W/(m K), as a mean over directions. That and the figures below may be far off, and count as no values. In our tests, crystals that were too anharmonic mostly came out at 0.4 to 0.9 times their measured conductivities, but CuI at 4 times. The force constants were fitted to the forces in 70 randomly displaced supercells, with Born charges found by perturbation theory with r²SCAN.", "By direction, the solution came to 1.05 W/(m K) along a, 1.48 along b and 1.03 along c, and its principal values are 0.91, 1.38 and 1.48. The lowest lies 31° from c.", "The heat capacity is 3.04 MJ/(m³ K). In displacements as large as classical thermal motion's, the cubic forces are 22% of the harmonic ones. The strongest bonds set that figure, which says little of a loosely held atom. Over all the modes, most of which carry little heat, the phonons' widths are on average 13.3% of their frequencies, and would be 6.3% without four-phonon scattering. Four-phonon collisions make 34% of the scattering of those that carry the heat.", "Half of the heat is carried by phonons below 68 cm⁻¹, and nine tenths below 527, in a spectrum that reaches 2752 and whose widest gap runs from 1415 to 2577. Half is carried by free paths of over 1.6 nm, in modes that hold 1.1% of the heat capacity. Half is carried by phonons that are faster than 2.5 km/s, and half by those that live longer than 0.61 ps. These medians follow whichever modes still carry the heat, so more scattering can raise them.", "By frequency, in steps of 100 cm⁻¹ from zero, the shares of the heat are 62, 18, 5, 0, 3, 5, 0, 0, 0 and 1%, with 5% above 1000. By branch, counted from the lowest at each wavevector, the first 6 carry 19, 20, 11, 5, 3 and 2%, and the other 90 together 40%.", "These are the 8 modes with the largest shares of the heat on this mesh of 147 wavevectors, each with its number of equivalent wavevectors, its frequency, speed and lifetime, and their joint share: branch 3 at q = (0, 1/7, 0), ×2, 42 cm⁻¹, 5.7 km/s, 3.0 ps, 4.6%; branch 2 at q = (0, 1/7, 1/3), ×4, 44 cm⁻¹, 3.1 km/s, 2.8 ps, 3.5%; branch 1 at q = (0, 1/7, 0), ×2, 22 cm⁻¹, 3.1 km/s, 6.2 ps, 2.9%; branch 2 at q = (1/7, 1/7, 0), ×4, 40 cm⁻¹, 3.1 km/s, 2.4 ps, 2.6%; branch 2 at q = (1/7, 0, −1/3), ×2, 35 cm⁻¹, 3.0 km/s, 3.4 ps, 2.6%; branch 3 at q = (1/7, 0, −1/3), ×2, 57 cm⁻¹, 4.1 km/s, 1.6 ps, 2.2%; branch 1 at q = (1/7, 0, 0), ×2, 32 cm⁻¹, 3.0 km/s, 3.2 ps, 2.1%; branch 1 at q = (1/7, 0, −1/3), ×2, 31 cm⁻¹, 2.7 km/s, 3.3 ps, 2.0%. The modes nearest Γ also stand for the longer waves that the mesh misses, so their shares, and those of the lowest frequencies, depend on the mesh. The four-phonon rates are sampled at random, so the lifetime and share of a mode that is scattered mostly that way can be far off.", "It would be 24% higher without four-phonon scattering, the same with one isotope of each element, and the same by relaxation times. Tunnelling between modes gives 68% of it, or 0.85 W/(m K), which is left out of the shares of the heat above. Our own correction for the longest sound waves, which phono3py's mesh samples poorly, gives 5% of the conductivity. In grains of 100 nm, whose walls scatter every phonon, it is 1.24 W/(m K), or 98% as much. That includes 0.85 W/(m K) of tunnelling, which was calculated again with the walls' scattering added to the modes' widths. Of the heat in those grains, tunnelling aside, half is carried below 70 cm⁻¹ and nine tenths below 531, and the lowest three branches carry 48%. With tunnelling, the conductivity within such a grain is 1.04 W/(m K) along a, 1.45 along b and 1.02 along c. Tunnelling isn't calculated again for the mean values without four-phonon scattering and with one isotope of each element, but is held at 0.85 W/(m K).", "By the fitted force constants, the lowest optical mode at Γ is 62 cm⁻¹, with 55% of its kinetic energy on O (22% on O4 and 18% on O2), 30% on Na (30% on Na3) and 14% on P; and the lowest mode of the waves that double the cell, at q = (1/2, 0, 0), is 49 cm⁻¹, with 53% of its kinetic energy on O (18% on O1 and 14% on O2) and 38% on Na (29% on Na3). A mode can be low because its atoms are heavy, so these shares needn't show which atom is held most loosely.", "At 600 K its phonons are strongly damped. Heat then also shifts their frequencies, which is left out, and can change the value by a third or more. The widths and the four-phonon share may be too high, and the conductivity too low, since the crystal has stiff bonds, with phonons up to 2752 cm⁻¹, and where such bonds swing, as in a molecular ion, this method can overstate four-phonon scattering. Hydrogen's zero-point motion is large, and its effect on the force constants is left out. In our test, r²SCAN gave LiH 1.5 times its measured conductivity, and NaH 3 times a pressed pellet's.", "A separate calculation of its harmonic spectrum, by frozen waves, found no imaginary mode at its own wavevectors."]}, "run_times": {"this_property": ["Drawing of randomly displaced supercells: 3 s on 4 vCPUs (AMD EPYC).", "r²SCAN single point, 74 runs: from 6 s (96 atoms, 4 k-points) to 26 s (160 atoms, 6 k-points) on 16 vCPUs (AMD EPYC), summing to 16 min.", "r²SCAN DFPT permittivity and Born charges with their ground state (32 atoms, 30 k-points, further k-points of its own for the field's response): 21 s on 16 vCPUs (AMD EPYC).", "phono3py and FourPhonon, phonon Boltzmann transport with three-phonon scattering and randomly sampled four-phonon processes, after a fit of force constants to given forces (32 atoms, 147 three-phonon q-points): 11 min on 16 vCPUs (AMD EPYC).", "Together these used 7.2 vCPU-hours."]}}